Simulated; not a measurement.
{"reaction": "TiBr4 + H2S → TiBr3(SH) + HBr", "what": "Exchange of Br in titanium tetrabromide with H2S, in the gas", "ligands": {"SH": "sulfanyl"}, "about": "Each species is calculated as one uncharged molecule in vacuum, in its lowest form found, whatever its form in a real solid, liquid or vapour. Molecules are chosen to fill series, and some have never been made.", "series": ["Exchange of Br in MBr4 with H2S, in the gas", "Exchange of X in TiX4 with H2S, in the gas", "Exchange of Br in TiBr4 with a co-reactant, in the gas"], "method": {"program": "The DFT code, in Gaussian basis sets, with all electrons and scalar relativity (X2C).", "structures": "Shapes, conformers and spins were searched with the learned potential OrbMol-v2. The lowest few of each spin were then relaxed in PBE0-D3(BJ), which also gave the harmonic vibrations. That used x2c-TZVPPall on C and H, and the energies' basis on other atoms.", "energies": "Single points on those structures, each with a search for lower electronic states, in x2c-TZVPPall (quadruple zeta from K on) with added diffuse functions, and with no counterpoise correction. Open shells are unrestricted, and so is a singlet where that lowers it. Each species has the spin that is lowest in ωB97M-V, which is the main method. ωB97M(2) is a double hybrid.", "CCSD(T)": "On restricted Hartree–Fock orbitals, in x2c-TZVPPall, plus MP2's change on going to x2c-QZVPPall with added diffuse functions. Hf to Hg instead have cc-pwCVTZ-PP and cc-pwCVQZ-PP, with core potentials. The valence is correlated, with any shells just under it, and the rest is frozen. It isn't extrapolated to a complete basis.", "thermal_terms": "An ideal gas at 1 bar, of rigid rotors with PBE0-D3(BJ)'s unscaled harmonic vibrations. The entropy of modes under about 100 cm⁻¹ is damped by Grimme's formula. Only one conformer counts, so entropies and free energies of floppy molecules are rough. All the methods share these terms, and the spin–orbit shift.", "charges_and_bond_orders": "Intrinsic charges and spin populations come from the DFT code's own form of intrinsic atomic orbitals, and bond orders are Wiberg–Mayer indices in similar orbitals.", "spin_orbit_coupling": "Only degenerate radicals' first-order lowering is counted, from their PBE0 orbitals, or for a free atom from the DFT code's built-in PBE atom."}, "check_against_measurements": "This reaction counts as unchecked, as the check had too few cases like it. On 30 measured exchange enthalpies (nearly all the mean, per ligand, of replacing all of a centre's halides, methyls or hydrides with HF or water), ωB97M-V is off by a mean of 5 kJ/mol (11%), and passes the marks that were set beforehand.", "check_of_the_search": "Of 139 random reactions that were searched again, with 2.5 times the effort and other random starts, 0 of 263 species and 2 of 32 saddles came out over 4 kJ/mol lower. The largest fall in a barrier was 41 kJ/mol (13%). The reaction enthalpies moved by a mean of 0.1 kJ/mol (0.04%). That leaves out 1 whose repeat hadn't ended.", "products_less_reactants": {"enthalpy_at_298_K_kJ_per_mol": {"ωB97M-V": 53.1, "PBE0-D3(BJ)": 53.0, "r²SCAN-D4": 55.3, "ωB97M(2)": 58.8, "CCSD(T)": 54.6}, "agreement": "The 5 values agree on its sign. They span 6 kJ/mol, or 11% of ωB97M-V's.", "its_parts_kJ_per_mol": {"ωB97M-V electronic energy": 56.0, "spin–orbit shift": 0.0, "PBE0-D3(BJ) zero-point energy": -3.5, "heating to 298 K": 0.6}, "PBE0-D3(BJ)_entropy_at_298_K_J_per_mol_K": 20, "ωB97M-V_Gibbs_energy_at_1_bar_kJ_per_mol": {"298 K": 47, "500 K": 42, "700 K": 37}, "D3(BJ)_dispersion's_part_of_PBE0's_value_kJ_per_mol": -1.3}, "barrier": {"path": "One step, in the reactant's spin, in which one molecule of the co-reactant binds to the centre, and passes a hydrogen to the leaving ligand's donor atom. No other mechanism was searched, and one may be faster. Any complex of the two reactants isn't calculated here. Where a Lewis acid meets a base such as NH3 or H2O, the barrier from their complex can be higher by 100 kJ/mol or more.", "search": "It's the lowest found in 16 tries with the learned potential OrbMol-v2, refined in PBE0-D3(BJ). It was followed downhill to both sides in PBE0-D3(BJ) too.", "check_against_measurements": "This kind of step is unchecked, as the check had no such case. A check on 9 measured activation energies (of β-hydride elimination from alkyls of B, Al and Ga, and of the decay of SiH4, Si2H6 and GeH4) missed its marks, as only 5 gave a saddle in PBE0. With ωB97M-V added for such saddles, 9 of the same cases give one, and ωB97M-V is off by a mean of 10 kJ/mol (6.3%), and most on Si2H6, whose saddle lies under its products. Its changes between like molecules are 83% off, and too few are clear for a verdict.", "from_the_separate_reactants_to_the_saddle_without_tunnelling": {"enthalpy_at_298_K_kJ_per_mol": {"ωB97M-V": 93.4, "PBE0-D3(BJ)": 71.8, "r²SCAN-D4": 73.7, "ωB97M(2)": 96.5, "CCSD(T)": 93.1}, "agreement": "The 5 values agree on its sign. They span 25 kJ/mol, or 26% of ωB97M-V's.", "its_parts_kJ_per_mol": {"ωB97M-V electronic energy": 100.4, "spin–orbit shift": 0.0, "PBE0-D3(BJ) zero-point energy": -4.1, "heating to 298 K": -3.0}, "PBE0-D3(BJ)_entropy_at_298_K_J_per_mol_K": -131, "ωB97M-V_Gibbs_energy_at_1_bar_kJ_per_mol": {"298 K": 132, "500 K": 159, "700 K": 186}, "D3(BJ)_dispersion's_part_of_PBE0's_value_kJ_per_mol": -15.5}, "saddle_in_PBE0-D3(BJ)": {"imaginary_wavenumber_cm⁻¹": 221, "breaking": [{"bond": "S–H", "length_Å": 1.76, "order": 0.35}, {"bond": "Ti–Br", "length_Å": 2.931, "order": 0.27}], "forming": [{"bond": "Br–H", "length_Å": 1.589, "order": 0.59}, {"bond": "Ti–S", "length_Å": 2.417, "order": 0.74}], "moving_hydrogen's_intrinsic_charge_e": 0.14, "centre's_intrinsic_charge_e": 1.07, "atoms_Å": "Ti 0.000 0.000 0.000; Br 0.981 -2.506 -1.161; Br -0.488 2.202 0.582; Br 1.116 -0.667 1.924; Br -2.130 -0.855 -0.302; S 1.259 0.633 -1.964; H 1.412 -1.112 -1.788; H 2.314 0.990 -1.208"}}, "rates": {"method": "Transition-state theory for this one path, with no tunnelling or recrossing, for a free precursor molecule in 100 Pa of the co-reactant. It's capped where the step or its reverse would outrun the collisions of hard spheres 5 Å across. Where the two bind by over about 90 kJ/mol, most of the precursor can be held as their complex, and reacts more slowly than this. It's the forward rate alone, in the high-pressure limit, so a small molecule at a reactor's pressure can be far slower, and a surface far faster. The rates aren't checked against measurements, and an error of 10 kJ/mol changes one 8-fold at 300 °C. The methods share their entropies, whose error can be tenfold too, and isn't in the spread.", "200 °C": {"log10_of_the_rate_per_s": {"ωB97M-V": -7.2, "PBE0-D3(BJ)": -4.8, "r²SCAN-D4": -5.0, "ωB97M(2)": -7.6, "CCSD(T)": -7.2}, "spread_across_methods_in_powers_of_ten": 2.7, "in_ωB97M-V": {"set_by": "the saddle", "ΔH_kJ_per_mol": 95, "log10_of_the_prefactor_of_exp(−ΔH/RT)_per_s": 3.2}}, "300 °C": {"log10_of_the_rate_per_s": {"ωB97M-V": -5.3, "PBE0-D3(BJ)": -3.4, "r²SCAN-D4": -3.5, "ωB97M(2)": -5.6, "CCSD(T)": -5.3}, "spread_across_methods_in_powers_of_ten": 2.2, "in_ωB97M-V": {"set_by": "the saddle", "ΔH_kJ_per_mol": 96, "log10_of_the_prefactor_of_exp(−ΔH/RT)_per_s": 3.4}}, "400 °C": {"log10_of_the_rate_per_s": {"ωB97M-V": -4.0, "PBE0-D3(BJ)": -2.3, "r²SCAN-D4": -2.5, "ωB97M(2)": -4.2, "CCSD(T)": -4.0}, "spread_across_methods_in_powers_of_ten": 1.9, "in_ωB97M-V": {"set_by": "the saddle", "ΔH_kJ_per_mol": 97, "log10_of_the_prefactor_of_exp(−ΔH/RT)_per_s": 3.5}}}, "species": [{"species": "TiBr4", "name": "titanium tetrabromide", "formula": "Br4Ti", "spin": "singlet", "starts_relaxed": {"by the learned potential": 16, "by DFT, until clearly higher": 3}, "in_PBE0-D3(BJ)": {"bonds_to_the_centre": [{"ligand": "Br", "count": 4, "distances_Å": {"Ti–Br": 2.311}, "bond_order": 1.12, "relaxed_force_constant_N_per_m": 223, "ligand's_intrinsic_charge_e": -0.26}], "angles_degrees": {"Br–Ti–Br": [109, 110]}, "centre's_charge_e": {"intrinsic": 1.04, "Bader": 1.91}, "dipole_moment_D": 0.0, "highest_filled_level_eV": -8.73, "orbital_gap_eV": 5.1, "zero_point_energy_kJ_per_mol": 11.0, "entropy_at_298_K_J_per_mol_K": 387, "strongest_harmonic_infrared_bands_[cm⁻¹,km/mol]": [[399, 279]], "atoms_Å": "Ti 0.000 0.000 0.000; Br 1.681 -1.258 -0.967; Br 0.692 2.196 0.197; Br -0.484 -0.845 2.096; Br -1.889 -0.092 -1.327"}}, {"species": "H2S", "name": "hydrogen sulfide", "formula": "H2S", "smiles": "S", "spin": "singlet"}, {"species": "TiBr3(SH)", "name": "tribromo(sulfanyl)titanium", "formula": "HBr3STi", "spin": "singlet", "starts_relaxed": {"by the learned potential": 24, "by DFT, until clearly higher": 3}, "in_PBE0-D3(BJ)": {"bonds_to_the_centre": [{"ligand": "Br", "count": 1, "distances_Å": {"Ti–Br": 2.309}, "bond_order": 1.14, "relaxed_force_constant_N_per_m": 224, "ligand's_intrinsic_charge_e": -0.26}, {"ligand": "Br", "count": 2, "distances_Å": {"Ti–Br": 2.322}, "bond_order": 1.07, "relaxed_force_constant_N_per_m": 215, "ligand's_intrinsic_charge_e": -0.29}, {"ligand": "SH", "count": 1, "distances_Å": {"Ti–S": 2.252}, "bond_order": 1.16, "relaxed_force_constant_N_per_m": 219, "ligand's_intrinsic_charge_e": -0.2}], "angles_degrees": {"Br–Ti–Br": [109, 112], "Br–Ti–S": [104, 110]}, "centre's_charge_e": {"intrinsic": 1.05, "Bader": 1.9}, "dipole_moment_D": 0.66, "highest_filled_level_eV": -8.1, "orbital_gap_eV": 4.53, "zero_point_energy_kJ_per_mol": 31.5, "entropy_at_298_K_J_per_mol_K": 415, "strongest_harmonic_infrared_bands_[cm⁻¹,km/mol]": [[163, 22], [393, 184], [435, 53], [528, 40], [2664, 10]], "atoms_Å": "Ti 0.000 0.000 0.000; Br 1.699 -0.825 -1.328; Br 0.071 2.315 0.175; Br 0.021 -0.928 2.128; S -1.882 -0.617 -1.072; H -2.631 -0.035 -0.112"}}, {"species": "HBr", "name": "hydrogen bromide", "formula": "HBr", "smiles": "Br", "spin": "singlet"}], "run_times": ["search over shapes, conformers and spins, with the learned potential OrbMol-v2, 4 runs (2 to 6 atoms): 10 to 29 s each on 4 vCPUs (AMD EPYC).", "PBE0-D3(BJ) relaxations and vibrations, in the DFT code, 4 runs (2 to 6 atoms): 6 to 1,172 s each on 4 vCPUs (AMD EPYC).", "single points in four functionals, with PBE0's charges and bond orders, in the DFT code, 4 runs (2 to 6 atoms): 10 to 156 s each on 4 vCPUs (AMD EPYC).", "CCSD(T) in a triple-zeta basis, and MP2 in a quadruple-zeta one, in the DFT code, 3 runs (5 to 8 atoms): 56 to 276 s each on 16 vCPUs (AMD EPYC).", "CCSD(T) in a triple-zeta basis, and MP2 in a quadruple-zeta one, in the DFT code, 2 runs (2 to 3 atoms): 3 to 7 s each on 4 vCPUs (AMD EPYC).", "search for the saddle point, with the learned potential OrbMol-v2 (8 atoms): 83 s on 4 vCPUs (AMD EPYC).", "PBE0-D3(BJ) saddle search and vibrations, in the DFT code (8 atoms): 1,111 s on 8 vCPUs (AMD EPYC).", "single points in four functionals, with PBE0's charges and bond orders, in the DFT code (8 atoms): 168 s on 8 vCPUs (AMD EPYC)."]}